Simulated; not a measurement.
{"formula": "C7H5O2Cl", "space_group": "P-1", "property": "refractive index and optical absorption", "method": {"name": "r²SCAN+rVV10 by independent particles, moved to HSE06's gap, without excitons, local fields, phonons or spin–orbit coupling", "program": "dft", "known_error": "In our tests on three crystals of molecules or rare-gas atoms the refractive index was 6 to 9% too high, partly because their relaxed cells are denser than the measured ones."}, "notes": ["Local fields, which are strong in a molecule or a molecular ion, would lower the index most along its bonds, and can halve the birefringence, though they hardly changed a carbonate's.", "The onsets rest on HSE06's gap, which is too narrow in such crystals, and leave out excitons, which lower a real edge and so take back much of that error, or reverse it. In our two tests, that gap lay 0.3 and 0.4 eV above the measured edge of absorption.", "Coordinates of k are in the reciprocal axes of the conventional cell.", "The remaining notes are on the crystal's structure and ground state.", "In a crystal of molecules, the gap in r²SCAN+rVV10 was typically 35 to 45% narrower than by G₀W₀ in our tests."], "values": {"refractive_index_at_long_wavelengths": 1.82, "electronic_permittivity": 3.3, "refractive_index_at_589_nm": 1.88, "refractive_index_at_589_nm_by_polarisation": {"at 30° from a": 1.52, "at 45° from c": 1.9, "another way at 45° from c": 2.15}, "birefringence_at_long_wavelengths": 0.544, "birefringence_at_589_nm": 0.626, "abbe_number": 18, "onset_of_direct_absorption_at_1_per_μm_eV": 4.2, "onset_above_band_gap_eV": 0.0, "onset_of_direct_absorption_at_10_per_μm_eV": 4.26, "direct_absorption_at_589_nm_per_μm": 0, "efficiency_of_an_ideal_solar_cell_0.5_μm_thick_by_direct_absorption_percent": 0.0}, "structure": {"cell": {"a": 3.7, "b": 5.996, "c": 14.122, "alpha": 91.7, "beta": 94.12, "gamma": 93.64}, "sites": [["C", "2i", 0.1022, 0.1782, 0.2427], ["C", "2i", 0.1671, 0.0363, 0.1675], ["C", "2i", 0.1901, 0.1129, 0.3345], ["C", "2i", 0.3204, 0.8331, 0.1842], ["C", "2i", 0.3399, 0.9102, 0.3531], ["C", "2i", 0.3982, 0.6846, 0.1044], ["C", "2i", 0.4065, 0.7709, 0.2772], ["H", "2i", 0.0189, 0.6648, 0.77], ["H", "2i", 0.1006, 0.0836, 0.0953], ["H", "2i", 0.3465, 0.6387, 0.9687], ["H", "2i", 0.4047, 0.8635, 0.4254], ["H", "2i", 0.4726, 0.3865, 0.7101], ["O", "2i", 0.2756, 0.7462, 0.0202], ["O", "2i", 0.432, 0.4847, 0.8836], ["Cl", "2i", 0.1067, 0.2892, 0.4291]], "relaxed_in": "r²SCAN+rVV10", "starting_structure": "a measured one from the Crystallography Open Database"}, "ground_state": {"method": "r²SCAN+rVV10", "program": "dft", "energy_above_hull_meV_per_atom": 208, "magnetic_order": "none"}, "notes_on_the_results": {"notes": ["Every transition is moved up by 0.74 eV, which makes the least direct gap 4.20 eV, as in HSE06. That is also its band gap.", "The transition across r²SCAN+rVV10's least direct gap, at the zone-boundary point k = (0, 0.5, 0), is forbidden or nearly so: its Kane energy 2|p|²/m is under 0.01 eV. The first transition at that point whose mean Kane energy is 1 eV or more lies 0.09 eV higher. But absorption is strong just above that gap, so the transition across the least direct gap doesn't describe the edge.", "Some polarisation reaches 1 per μm at 4.20 eV, and at 4.67 eV all of them do, a spread of 0.47 eV. The first polarisation lies at 44° from b and the last at 45° from b, 89° apart.", "Up to 11 eV, the mean ε₂, smoothed by 0.1 eV, has peaks of 4.6 at 4.9 eV, 3.4 at 6.0 eV, 1.4 at 7.6 eV and 2.1 at 9.8 eV.", "The remaining notes are on the crystal's structure and ground state.", "Its volume ends 6% smaller than in the measured structure from which it began. The calculation leaves out thermal and zero-point expansion."]}, "run_times": {"this_property": ["HSE06 single point with band energies (30 atoms, 18 k-points, bands at 8 k-points): 36 s on 16 vCPUs (Intel Xeon).", "r²SCAN+rVV10 single point with independent-particle optics (30 atoms, 56 k-points, 28-point k-mesh for the optics, 127 bands, k·p interpolation between the k-points): 11 s on 16 vCPUs (AMD EPYC).", "r²SCAN+rVV10 single point with independent-particle optics (30 atoms, 56 k-points, 1 k-point for the optics, 43 empty bands): 19 s on 16 vCPUs (Intel Xeon).", "Together these used 18 vCPU-minutes."]}}